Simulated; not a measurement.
{"formula": "CaAs", "space_group": "P-62m", "property": "pair of antisites", "of": {"defect": "As and Ca on each other's sites", "ends_as": "another defect, in which an exchanged atom lies far from the site that it was given", "charge": 0}, "method": {"name": "r²SCAN+rVV10 supercell, relaxed in a fixed cell", "program": "dft", "known_error": "It wasn't checked against measurement; in our tests larger cells changed it by up to 0.52 eV, and may change it by more where the two atoms aren't neighbours or leave their sites."}, "notes": ["Two nearby atoms of unlike elements, from among As and Ca, were exchanged in a supercell of 72 atoms that repeats every 11.8 Å, and all atoms were relaxed in the fixed cell.", "This functional tends to spread electrons that may really be localised, with a distortion and a deep level, and no starting structure was made to localise a single one.", "Only the neutral defect was calculated, though in a crystal with a gap a charged one may cost less.", "An element's sites are numbered in the order in which the structure lists them."], "caution": "The crystal's structure or ground state is in some doubt; see the notes after the results.", "values": {"energy_to_exchange_two_nearby_atoms_eV": 6.4}, "structure": {"cell": {"a": 7.831, "c": 5.884}, "sites": [["Ca", "3f", 0.3156, 0, 0], ["Ca", "3g", 0.6496, 0, 0.5], ["As", "2e", 0, 0, 0.2879], ["As", "4h", "1/3", "2/3", 0.2171]], "relaxed_in": "r²SCAN+rVV10", "starting_structure": "a measured one from the Crystallography Open Database"}, "ground_state": {"method": "r²SCAN+rVV10", "program": "dft", "energy_above_hull_meV_per_atom": 0, "magnetic_order": "none"}, "notes_on_the_results": {"notes": ["The cheapest pair that stays exchanged is As2–Ca1 (5.33 Å), whose exchange takes 6.40 eV.", "The exchanged Ca ends 1.7 Å from the site that it was given, so the energy is that of what the swap turns into, and not of a plain pair of antisites. The distances that shorten by 0.4 Å or more, to under 3.6 Å, are 1 As–Ca from 3.33 to 2.68 Å, 1 Ca–Ca from 3.94 to 3.32 Å, 1 Ca–Ca from 3.94 to 3.54 Å, 2 As–Ca from 4.53 to 3.03 Å, 1 As–As from 2.97 to 2.43 Å, 1 As–As from 2.97 to 2.56 Å and 2 more, which may include new bonds. In all, 2 As and 2 Ca move by 0.6 to 1.7 Å.", "The crystal's gap in r²SCAN+rVV10 is 0.07 eV, and the swap leaves 0.7 electrons in the conduction band or near it. Electrons or holes crowd the band of so small a cell, and an estimate of that, 0.31 eV, has been taken off the energy. Even so, the swap's energy can lie 0.5 eV from a lone one's.", "The final run's finer k-points raised the swap's energy by 0.38 eV, which is included. Relaxed again without the swap, the supercell stays 0.08 eV above the undistorted crystal, so the swap is set against the undistorted one, with only 0.05 eV taken off for that. A learned potential (PET-OMat) gave DFT its first guesses, and looked for other minima only for other pairs. Also relaxed: As1–Ca2 (5.39 Å), 0.16 eV higher; As1–Ca1 (4.86 Å), 0.24 eV higher; As2–Ca1 (5.31 Å), 0.35 eV higher; As2–Ca2 (5.54 Å), 0.35 eV higher. As1–Ca1 (3.00 Å), As2–Ca2 (3.04 Å), As2–Ca1 (2.97 Å), As1–Ca2 (3.01 Å) and As2–Ca2 (4.93 Å) don't count, since on relaxing one of the two atoms goes back to its own site, or to another site of its element, or a like atom takes the site that it left. But the exchange of As1–Ca1 (3.00 Å) then leaves another defect, with an atom of As 2.5 Å from the nearest As site. That takes only about 3.1 eV, on the relaxation's k-points and with no further check, so the crystal may disorder more easily than its swap suggests. A further pair was relaxed only with that potential, which can't rule out As1–Ca2 (5.24 Å).", "The remaining notes are on the crystal's structure and ground state.", "Learned potentials relaxed some other structures of this formula and put them higher, and DFT didn't calculate them, so one may still be lower.", "In r²SCAN+rVV10, a gap as narrow as this crystal's is often half the real one, or less."]}, "run_times": {"this_property": ["The learned potential PET-OMat, relaxations of a supercell with an antisite pair, 2 runs (72 atoms): 46 s (4 defect positions) and 1.9 min (7 defect positions) on 16 vCPUs (AMD EPYC).", "r²SCAN+rVV10 relaxation in a fixed cell, 12 runs (72 atoms, 2×2×2 k-mesh): from 59 s (6 steps) to 3.6 min (14 steps) on 16 vCPUs (AMD EPYC), summing to 25 min.", "r²SCAN+rVV10 single point, 24 runs (72 atoms): from 60 s (2×2×2 k-mesh, spin-polarised) to 2.4 min (36 k-points) on 16 vCPUs (AMD EPYC), summing to 37 min.", "r²SCAN+rVV10 single point, 2 runs (12 atoms): 14 s (48 k-points) and 33 s (216 k-points) on 4 vCPUs (AMD EPYC).", "Together these used 17 vCPU-hours.", "Its runs, timed or not, include those on the perfect crystal."]}}